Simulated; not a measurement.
{"formula": "La4N2S3", "space_group": "C2/m", "property": "Bader charges", "method": {"name": "r²SCAN+rVV10, with Bader's analysis of the density", "program": "our DFT code", "known_error": "In our tests on over 100 crystals, our DFT code's and VASP's mean charges of an element differed by 0.01 e in the median, and by about 0.3 e at most, in perchlorates, where our DFT code's match a calculation with all the electrons."}, "notes": ["A Bader charge is not an oxidation state: in a salt it's usually smaller, and in an alloy it also counts how the atoms share the space.", "Our own script averages the atoms' charges, and gives any maximum of the density on a bond between two like atoms of a non-metal or metalloid to those atoms.", "The remaining notes are on the crystal's structure and ground state.", "The gap in r²SCAN+rVV10 is typically 20 to 30% too narrow, by our tests."], "caution": "The crystal's structure or ground state is in some doubt; see the notes after the results.", "values": {"mean_charges_e": {"La": 1.88, "N": -1.7, "S": -1.37}, "mean_basin_volumes_Å3": {"La": 22.0, "N": 18.5, "S": 33.1}}, "structure": {"cell": {"a": 13.697, "b": 4.08, "c": 10.652, "beta": 131.17}, "sites": [["La", "4i", 0.2555, 0, 0.3609], ["La", "4i", 0.4365, 0, 0.1384], ["N", "4i", 0.349, 0, 0.6434], ["S", "2a", 0, 0, 0], ["S", "4i", 0.1597, 0, 0.7729]], "relaxed_in": "r²SCAN+rVV10", "starting_structure": "a calculated one from the Open Quantum Materials Database"}, "ground_state": {"method": "r²SCAN+rVV10", "program": "our DFT code", "energy_above_hull_meV_per_atom": 15, "magnetic_order": "none"}, "notes_on_the_results": {"notes": ["The remaining notes are on the crystal's structure and ground state.", "The crystal lies 15 meV per atom above another structure of this formula, one from the Materials Project in space group Pnnm."]}, "run_times": {"this_property": ["Our DFT code, r²SCAN+rVV10 single point with Bader charges (9 atoms, 180 k-points): 33 s on 4 vCPUs (AMD EPYC)."]}}